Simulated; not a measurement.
{"molecule": "SbHF2", "what": "The cross section and rate for the ionisation of difluorohydridoantimony by electrons, with its polarisability, in the gas", "formula": "HF2Sb", "about": "Each species is calculated as one molecule in vacuum, in its lowest form found. Molecules are chosen to fill series, and some have never been made.", "series": ["The ions of MHF2, in the gas", "The ions of SbF2X, in the gas", "The ions of SbHX2, in the gas", "The ions of SbH₃₋ₙFₙ, in the gas", "The ions of SbHFₙ, in the gas"], "method": {"structure": "The lowest form found of the neutral, a singlet, from starts that the learned potential OrbMol-v2 proposed. It was relaxed in ωB97X-D3(BJ), in PySCF.", "cross_section": "The binary-encounter-Bethe (BEB) model of Kim and Rudd (Phys. Rev. A 50, 3954), a formula with no fitted constant, on the binding and kinetic energies of Hartree–Fock orbitals from PySCF 2.15.1. Those are in def2-TZVP. The level with the largest share (92%) of the orbital that ωB97X-D3(BJ)'s ion lacks is moved to ωB97M-V's vertical ionisation energy, as is any that lies above that, and the others keep Hartree–Fock's energies, which are often too deep. The rates depend strongly on those levels, so they're rougher than the peak. It's the total over all the ions that a collision gives, but leaves out excitation followed by autoionisation. Orbitals of like energies are listed together. Atoms beyond Ne have that basis uncontracted, and SBKJC core potentials, after Huo and Kim (Chem. Phys. Lett. 319, 576). Ionisation from those cores is left out.", "on_G₀W₀'s_levels": "The same sum, on ωB97X-D3(BJ)'s orbitals in that basis, with their binding energies from PySCF's G₀W₀ (density-fitted, by analytic continuation), and with no level moved. Each estimates a band of the photoelectron spectrum, without spin–orbit coupling, though beyond about 20 eV a real band often breaks up into satellites. Levels that DFT puts deeper than 40 eV only keep DFT's energies, and are marked so. A level's make-up is Löwdin's, in the free atoms' orbitals.", "dipole_and_polarisability": "ωB97M-V without its VV10 term, in PySCF, with all electrons in x2c-TZVPPall and diffuse functions. The polarisability is the electronic part alone, from the dipole in small static fields."}, "checks_against_measurements": ["On 13 measured peak cross sections of main-group molecules (etchants, CO2 and halides of Si, Ga, Ge and Sn), BEB on Hartree–Fock's levels is off by a mean of 1.54 Å² (20.6%), and it misses the limits that were set beforehand (20% in values, 50% in their differences, and 85% of those with the right sign). Its mean signed error is -9.8%, and its largest is 3.71 Å². Its differences between related molecules are 38% off, and 10 of the 11 that are clearly not zero have the right sign. On those 13, BEB on G₀W₀'s levels is off by 22.7%, and misses the limits too. On 7 more (alcohols, oxides of nitrogen and C2H2), which are too few to judge, the two are off by 12.5% and 20.6%, or 16.1% and 19.5% with a rough value for SiMe4.", "The rates, and the cross sections away from the peak, aren't checked.", "On 240 measured photoelectron bands up to 20 eV, of 50 small closed-shell molecules with no metal (matched in order), G₀W₀ is off by a mean of 0.24 eV (1.6%) and at most 1.0 eV, which passes the limit of 3% that was set beforehand. On 58 measured first bands of closed shells, many with heavy atoms, G₀W₀ is off by a mean of 0.15 eV (1.3%) and at most 0.5 eV, which passes the limit of 3% that was set beforehand. Radicals' aren't checked.", "On 16 measured polarisabilities (of hydrides, halides, three metallocenes and OsO4), ωB97M-V is off by a mean of 0.31 Å³ (3.6%), which passes the limit of 6% that was set beforehand, as do its trends. It had no case like this one, so this counts as unchecked."], "vertical_ionisation_energy_eV": {"ωB97M-V": 10.89, "PBE0-D3(BJ)": 10.8, "r²SCAN-D4": 10.66, "B2GP-PLYP-D3(BJ)": 10.84, "CCSD(T)": 10.89}, "Hartree–Fock_orbitals_[binding_eV,kinetic_eV,electrons]": [[11.1, 21.8, 2, "moved to the ionisation energy"], [15.2, 48.0, 2], [16.6, 85.1, 2], [17.0, 83.2, 2], [17.6, 73.7, 4], [17.9, 75.3, 2], [21.6, 41.9, 2], [42.0, 103.3, 4], [714.7, 1013.4, 4]], "BEB_cross_section_Å²": {"12 eV": 0.148, "15 eV": 0.541, "20 eV": 1.49, "30 eV": 3.37, "50 eV": 5.08, "70 eV": 5.65, "100 eV": 5.75, "200 eV": 4.9, "500 eV": 3.07, "1000 eV": 1.91}, "its_peak": {"eV": 90, "Å²": 5.77}, "BEB_rate_coefficient_for_Maxwellian_electrons_m³_per_s": {"kT = 2 eV": {"value": 8.5e-17, "with_the_methods'_highest_and_lowest_ionisation_energies": [8.5e-17, 9.7e-17]}, "kT = 3 eV": {"value": 7.7e-16, "with_the_methods'_highest_and_lowest_ionisation_energies": [7.7e-16, 8.4e-16]}, "kT = 5 eV": {"value": 5.6e-15, "with_the_methods'_highest_and_lowest_ionisation_energies": [5.6e-15, 5.9e-15]}, "kT = 10 eV": {"value": 3.3e-14, "with_the_methods'_highest_and_lowest_ionisation_energies": [3.3e-14, 3.4e-14]}}, "on_G₀W₀'s_levels": {"G₀W₀_levels_[binding_eV,kinetic_eV,electrons,make-up]": [[11.0, 29.5, 2, "40% Sb 5p, 20% H 1s"], [14.0, 65.4, 2, "70% F 2p"], [14.5, 86.5, 2, "99% F 2p"], [14.8, 83.9, 2, "99% F 2p"], [15.3, 72.1, 2, "87% F 2p"], [15.7, 59.8, 2, "69% F 2p"], [16.0, 75.8, 2, "88% F 2p"], [19.7, 35.2, 2, "48% Sb 5s, 33% F 2p"], [36.0, 103.4, 4, "90% F 2s"], [673.1, 1012.9, 4, "100% F 1s", "DFT's"]], "BEB_cross_section_Å²": {"12 eV": 0.109, "15 eV": 0.499, "20 eV": 1.79, "30 eV": 3.9, "50 eV": 5.8, "70 eV": 6.42, "100 eV": 6.52, "200 eV": 5.54, "500 eV": 3.46, "1000 eV": 2.15}, "its_peak": {"eV": 89, "Å²": 6.54}, "BEB_rate_coefficient_for_Maxwellian_electrons_m³_per_s": {"kT = 2 eV": 8.1e-17, "kT = 3 eV": 8.1e-16, "kT = 5 eV": 6.3e-15, "kT = 10 eV": 3.8e-14}, "agreement": "Its first level, at 11.00 eV, is 1% above ωB97M-V's vertical ionisation energy. Its peak is 13% above that on Hartree–Fock's levels, and its rate at kT = 3 eV is 6% above theirs."}, "in_ωB97M-V": {"dipole_moment_D": 3.3, "mean_polarisability_Å³": 5.83}, "atoms_in_ωB97X-D3(BJ)_Å": "Sb 0.000 0.000 0.000; H 1.475 -0.780 -0.392; F 0.857 1.661 0.357; F 0.039 -0.618 1.800", "run_times": ["ωB97X-D3(BJ) relaxations of a neutral species, with its vibrations, and its single points in four functionals and with spin–orbit coupling, and its ions at that structure, its Hartree–Fock orbitals and its dipole in small fields, in PySCF (4 atoms): 116 s on 4 vCPUs (AMD EPYC).", "ωB97X-D3(BJ) single points of a neutral and its cation, with the neutral's Hartree–Fock orbitals and G0W0 levels, in PySCF (4 atoms): 18 s on 4 vCPUs (AMD EPYC)."]}